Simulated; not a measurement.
{"formula": "CaMg3Si3O10", "space_group": "P-1", "property": "band gap", "method": {"name": "HSE06, without phonons or spin–orbit coupling, but for the values that name the coupling", "program": "dft", "known_error": "In our tests on crystals other than halides to which it gave 4 to 6 eV, HSE06 missed 14 measured band gaps by 0.4 eV on average, nearly always too narrow, and 28 edges of absorption by as much, either way."}, "notes": ["Coordinates of k are in the reciprocal axes of the conventional cell."], "structure": {"cell": {"a": 8.826, "b": 9.719, "c": 10.284, "alpha": 64.37, "beta": 83.97, "gamma": 65.81}, "sites": [["Ca", "2i", 0.1167, 0.6317, 0.5723], ["Ca", "2i", 0.1315, 0.619, 0.0509], ["Mg", "1a", 0, 0, 0], ["Mg", "1h", 0.5, 0.5, 0.5], ["Mg", "2i", 0.2436, 0.7446, 0.2526], ["Mg", "2i", 0.3326, 0.8471, 0.4595], ["Mg", "2i", 0.347, 0.8339, 0.9499], ["Mg", "2i", 0.4343, 0.9311, 0.1586], ["Mg", "2i", 0.4362, 0.9423, 0.6548], ["Si", "2i", 0.0616, 0.9485, 0.6951], ["Si", "2i", 0.1594, 0.2268, 0.752], ["Si", "2i", 0.1693, 0.2298, 0.2444], ["Si", "2i", 0.2662, 0.3378, 0.4497], ["Si", "2i", 0.279, 0.3344, 0.939], ["Si", "2i", 0.4525, 0.5637, 0.7984], ["O", "2i", 0.0009, 0.2, 0.2987], ["O", "2i", 0.0103, 0.7788, 0.1782], ["O", "2i", 0.1021, 0.8758, 0.3763], ["O", "2i", 0.1169, 0.8749, 0.8671], ["O", "2i", 0.1259, 0.3211, 0.5722], ["O", "2i", 0.141, 0.341, 0.0645], ["O", "2i", 0.1604, 0.3661, 0.3049], ["O", "2i", 0.1792, 0.3684, 0.7951], ["O", "2i", 0.2128, 0.9577, 0.5933], ["O", "2i", 0.2289, 0.9449, 0.0747], ["O", "2i", 0.2761, 0.5082, 0.425], ["O", "2i", 0.3077, 0.5017, 0.9026], ["O", "2i", 0.3307, 0.0655, 0.7856], ["O", "2i", 0.3364, 0.0673, 0.2884], ["O", "2i", 0.3722, 0.6013, 0.1357], ["O", "2i", 0.3769, 0.6165, 0.6371], ["O", "2i", 0.43, 0.1684, 0.4833], ["O", "2i", 0.4366, 0.1635, 0.9916], ["O", "2i", 0.443, 0.7293, 0.339], ["O", "2i", 0.463, 0.7151, 0.819]], "relaxed_in": "r²SCAN", "starting_structure": "a calculated one from the Materials Project"}, "values": {"band_gap_eV": 5.38, "gap_type": "indirect", "valence_top_at": "zone-boundary point k = (0.5, 0.5, 0)", "conduction_bottom_at": "Γ", "least_direct_gap_eV": 5.43, "least_direct_gap_at": "Γ", "band_gap_with_spin_orbit_eV": 5.38}, "ground_state": {"method": "r²SCAN", "program": "dft", "energy_above_hull_meV_per_atom": 59, "band_gap_eV": 4.34, "magnetic_order": "none"}, "notes_on_the_results": {"notes": ["Spin–orbit coupling doesn't change the gap in r²SCAN on this structure, and so is taken not to change HSE06's."]}, "run_times": {"this_property": ["HSE06 single point with band energies (68 atoms, 8 k-points, bands at 4 k-points): 52 s on 32 vCPUs (Intel Xeon).", "r²SCAN+SOC single point with band energies (68 atoms, 18 k-points, with a search for the band edges over many further k-points): 76 s on 16 vCPUs (Intel Xeon).", "Together these used 48 vCPU-minutes.", "Of these, the runs added for a study of the band edges with spin–orbit coupling (methods run: r²SCAN+SOC) used 20 vCPU-minutes.", "A calculation may also rest on runs that weren't added for it."]}}